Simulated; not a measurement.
{"step": "HI* → H* + I*", "face": "CsCl-type RuSi(110)", "about": "Part of a network of reactions for the thermal atomic layer deposition of RuSi on itself. The slab was cut from the crystal at rev-vdW-DF2's lattice (a = 2.931 Å), and is 6.3 Å thick, with its lowest 50% of atoms held and Ru and Si outermost. In rev-vdW-DF2 it had the lowest surface energy of 8 endings of 5 low-index faces that aren't polar, each in its smallest cell, at chemical potentials midway between those of the film's equilibria with its two neighbouring solids. In rev-vdW-DF2's tests of this slab with Cl, CO and an adatom, a finer k-mesh than the energies' moved an energy of adsorption by up to 0.03 eV (1.5%), a wider cell (where the site was the same) by 0.02 eV (1.1%), and more held layers by 0.04 eV (2.2%), where the percentages are of those energies' mean size. The film is taken to be this form of the crystal, though it may grow in another, or be amorphous.", "method": "Plane-wave PAW DFT in our DFT code. rev-vdW-DF2 made the structures and vibrations, from starts that learned potentials proposed, and r²SCAN+rVV10, optB88-vdW and RPBE are single points on those structures. optB88-vdW is close kin to rev-vdW-DF2, so their agreement shows little, and RPBE has no dispersion, so it binds large fragments too weakly. A star marks what is adsorbed. Each fragment is alone in its cell on a clean face, where a film that grows is crowded and rough. Energies are electronic, with no zero-point energy unless they say so. The slab is Ru32Si32, with its lowest 32 atoms held, in a cell of 0.97 nm² by 22.5 Å, with a dipole correction. Its k-mesh is 2×2 shifted for structures and 3×3 for energies, which are extrapolated from a Gaussian smearing of 0.2 eV. Each energy had a search for lower electronic states. rev-vdW-DF2's also tested for a magnet, and the other methods have spin only where it found one. Wavenumbers are with the slab held still, so by the reduced mass the stretch of a bond to one of its atoms is too low, by up to about half where that atom is much the lighter. Reactants and products are each at their lowest found, and apart, from runs that aren't among those timed here. Free molecules and solids were relaxed in rev-vdW-DF2 too, in cells and meshes of their own, and each method has one cutoff for them and the slab. Atoms count as bonded within 1.22 times the sum of their covalent radii plus 0.1 Å, and hollows of different stacking aren't told apart.", "search": "The learned potential PET-MAD began 18 scans and 40 guesses with the bonds half made, and refined the lowest, which it also tried at 24 other places. Another learned potential climbed from 32 copies of the lowest tops. DFT tried 2 of the lowest paths, and a lower one may exist. Moves between sites and conformers are taken to be faster than the step. One calculator jumped between all these structures, which is the likely cause of any warning on its trajectory's energy.", "known_errors": ["Against 15 barriers of small molecules on Ru, Rh, Ir and NiAl, derived from measurements (three are those of functionals that match molecular beams, one of them RPBE), the mean absolute error was 0.41 eV (46% of the mean size) in rev-vdW-DF2, 0.50 (55%) in r²SCAN+rVV10, 0.35 (39%) in optB88-vdW and 0.16 (18%) in RPBE. On average rev-vdW-DF2 put the 7 from the gas 0.56 eV (77%) too low, the 5 splittings on the surface 0.29 eV (31%) too low and the 3 recombinations 0.28 eV (22%) too high. In rev-vdW-DF2, 29 differences between them of over 0.2 eV (0.87 on average) were 58% off, and 86% had the right sign. So rev-vdW-DF2 missed our pass mark (0.2 eV and 25%, with differences under 50% off and 85% right in sign). RPBE met it. Trends between faces are barely tested. No measured case had a halogen, a precursor or a large ligand, or was on Mo or a silicide.", "A random 162 steps were searched again on PET-MAD alone, about three times as hard and from another seed. In rev-vdW-DF2 its top was over 0.1 eV lower (about 14% of a typical barrier) in 24, and that much higher in 11. Only 10 of the lower ones were converged saddles that lead to the products, and those were at most 0.5 eV lower.", "As a test of the program alone, VASP made r²SCAN+rVV10 single points on the same structures for 1099 steps of smaller fragments without spin. Its barriers differed from our DFT code's by a mean 0.004 eV (0.6% of their mean size), and by at most 0.03."], "outcome": "The top is a saddle that was converged on DFT's forces, with a negative curvature along its mode. DFT relaxations from its two sides gave the structures before and after it. Those could stop at 0.05 eV/Å, so either may be a shelf and no true minimum. The saddle's mode hardly changes the reacting I–H distance, so it's mainly another motion, such as a turn, a slide or an approach to the slab.", "top_above_the_reactants_eV": {"rev-vdW-DF2": 0.03, "r²SCAN+rVV10": 0.06, "optB88-vdW": 0.03, "RPBE": 0.06, "range": "0.03 eV, of values near zero (0.03 eV without RPBE)"}, "top_above_the_free_molecule_eV": {"rev-vdW-DF2": -0.54, "r²SCAN+rVV10": -0.59, "optB88-vdW": -0.52, "RPBE": 0.04, "range": "0.63 eV, 149% of their mean size (0.07 eV without RPBE)", "signs": "differ, but only by RPBE's"}, "reaction_energy_eV": {"rev-vdW-DF2": -1.26, "r²SCAN+rVV10": -1.32, "optB88-vdW": -1.24, "RPBE": -1.16, "range": "0.16 eV, 13% of their mean size (0.08 eV without RPBE)", "signs": "agree"}, "rates": {"about": "By transition-state theory, at kT/h over the highest in free energy of the top and the two sides, with no tunnelling, diffusion or count of equivalent paths. Where two fragments meet, a constant is per site, and is to be multiplied by both coverages. The adsorbate's atoms vibrate harmonically on a rigid slab, with imaginary modes and those under 50 cm⁻¹ raised to that, which understates the entropy of what is loosely bound.", "°C": [200, 300, 400], "forward": {"rev-vdW-DF2_zero_point_change_to_the_top_eV": -0.02, "rev-vdW-DF2_prefactor_over_the_top_at_300_°C_per_s": "1.6e+12", "log10_rate_constant_per_s": {"rev-vdW-DF2": [12.2, 12.2, 12.2], "r²SCAN+rVV10": [11.8, 11.9, 12.0], "optB88-vdW": [12.1, 12.2, 12.2], "RPBE": [11.9, 11.9, 12.0], "range": [0.4, 0.3, 0.2], "range_without_RPBE": [0.4, 0.3, 0.2]}}, "backward": {"rev-vdW-DF2_zero_point_change_to_the_top_eV": -0.02, "rev-vdW-DF2_prefactor_over_the_top_at_300_°C_per_s": "3.8e+12", "log10_rate_constant_per_s": {"rev-vdW-DF2": [-0.9, 1.5, 3.1], "r²SCAN+rVV10": [-1.8, 0.7, 2.5], "optB88-vdW": [-0.6, 1.7, 3.3], "RPBE": [-0.2, 2.1, 3.7], "range": [1.6, 1.4, 1.2], "range_without_RPBE": [1.2, 1.0, 0.8]}}, "from_the_gas": {"about": "Of an ideal gas that is trapped at every collision, and then either leaves or takes this step, on 15 sites a nm².", "collisions_per_site_and_s_at_10_Pa": [7100.0, 6500.0, 6000.0], "log10_chance_per_collision": {"rev-vdW-DF2": [0.0, 0.0, 0.0], "r²SCAN+rVV10": [0.0, 0.0, 0.0], "optB88-vdW": [0.0, 0.0, 0.0], "RPBE": [-3.3, -3.1, -2.9], "range": [3.3, 3.1, 2.9], "range_without_RPBE": [0.0, 0.0, 0.0]}}}, "in_rev-vdW-DF2": {"apart": {"HI*": "I to 1 Ru", "H*": "H to 1 Ru", "I*": "I to 2 Ru"}, "along_the_path": {"before": {"eV_against_the_top_on_the_structures_mesh": -0.02, "parting_I1–H2_Å": 1.65, "bonded": "I to 1 Ru"}, "top": {"eV_against_the_top_on_the_structures_mesh": 0.0, "parting_I1–H2_Å": 1.67, "bonded": "I to 1 Ru"}, "after": {"eV_against_the_top_on_the_structures_mesh": -1.26, "parting_I1–H2_Å": 4.55, "bonded": "I to 2 Ru; H to 1 Ru"}}, "at_the_top": {"bonds_to_the_slab_Å": {"I1–Ru(s)": [2.78]}, "own_bonds_Å": {"I1–H2": 1.67}, "bader_charge_e": 0.11, "bader_charges_e": {"I1": 0.15, "H2": -0.04}, "work_function_eV": {"clean": 5.14, "with_it": 4.58}, "d_band_centre_of_the_bonded_atoms_when_clean_eV": -1.33, "largest_move_of_a_slab_atom_Å": 0.11, "wavenumbers_cm-1": "57i 37 86 211 214 1833", "structure_Å": "I1 0.00 0.00 2.72; H2 -0.96 -1.35 2.51; Ru(s) 0.19 0.25 -0.04"}}, "notes": ["No barrier was sought between the gas and its adsorbed state."], "run_times": ["a search for a fragment's poses with the learned potential PET-MAD (66 atoms): 228 s on 16 vCPUs (AMD EPYC).", "a search for a step's saddles with the learned potential PET-MAD (66 atoms): 629 s on 16 vCPUs (AMD EPYC).", "rev-vdW-DF2 search for a saddle and its ends in our DFT code, with the learned potential PET-MAD choosing the steps, 2 runs (66 atoms): 277 to 352 s each on 16 vCPUs (AMD EPYC).", "rev-vdW-DF2 relaxation of a slab in our DFT code (64 atoms): 22 s on 16 vCPUs (AMD EPYC).", "rev-vdW-DF2 single point on a slab in our DFT code, with a search for lower electronic states, 3 runs (64 to 66 atoms): 13 to 132 s each on 16 vCPUs (AMD EPYC).", "r²SCAN+rVV10 single point on a slab in our DFT code, with a search for lower electronic states, 2 runs (64 to 66 atoms): 57 to 288 s each on 16 vCPUs (AMD EPYC, Intel Xeon).", "optB88-vdW single point on a slab in our DFT code, with a search for lower electronic states, 2 runs (64 to 66 atoms): 24 to 25 s each on 16 vCPUs (AMD EPYC).", "RPBE single point on a slab in our DFT code, with a search for lower electronic states, 2 runs (64 to 66 atoms): 15 to 19 s each on 16 vCPUs (AMD EPYC).", "searches for saddles and their ends with a learned potential, and not DFT (66 atoms): 16 s on one shared H100.", "rev-vdW-DF2 force constants of an adsorbate by finite differences in our DFT code (66 atoms): 98 s on 16 vCPUs (AMD EPYC)."]}